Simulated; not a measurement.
{"film": "amorphous In–Zn oxide (In:Zn = 1:5)", "defect": "two H in an oxygen vacancy", "method": "Plane-wave PAW DFT in VASP 6.6.1, with the potentials In_d, Ga_d_GW, Zn, O and H, at 450 eV, in a periodic amorphous cell of about 72 metal atoms, made self-consistent at the one k-point (¼, ¼, ¼). Each run begins with a rough one in PBEsol, which in a charged cell gives a BRMIX warning, as it starts from neutral atoms. Every run is a single point at a structure that r²SCAN relaxed in our DFT code, in a cell that a learned potential had quenched. A defect's structure is a minimum from a search about one site. It needn't be the lowest there, nor its charge the stable one. The cell has one defect for about 100 O, and a uniform background cancels any charge. Its O are matched to the perfect film's by the least movement, which also names any vacant site, and a distance from the defect is from the nearest of that site and its H. r²SCAN and LAK are meta-GGAs, and HSE06 is a screened hybrid. A quadrupole coupling, as NMR sees it, is C_Q = eQV_zz/h, where V_zz is the largest principal value in size of the electric field gradient at the nucleus, with the atoms at rest and no spin. η is that tensor's asymmetry, from 0 to 1, and near 1 the sign of C_Q means little. Q is 2.85783 for ²H, −25.58 for ¹⁷O, 772 for ¹¹⁵In, 107 for ⁷¹Ga and 122 for ⁶⁷Zn, in mb (Pyykkö, Mol. Phys. 116, 1328, 2018), the last good to 8%. The cores are frozen, so their polarisation is left out. The atoms described are any H, any hydroxyl's O, the nearest metal to any H on metal and, where electrons are trapped, the nearby metal or pair of metals whose spheres gain most s electrons in r²SCAN. Beside an H, those must also match the metals that hold the electrons in our DFT code. If that leaves no O or no metal, the most changed one is added, which is that within 4 Å whose 1s level the defect moves most, up or down. In, Ga and Zn count as bonded to O within 2.65, 2.35 and 2.5 Å, and to H within 2.45, 2.2 and 2.25, and H to O within 1.3.", "film's_making": "The film is modelled by 6 cubic, periodic and stoichiometric cells of 150 atoms, with no surface and no hydrogen of their own. A learned potential cooled each from a melt, at 30 K/ps from 1,900 to 700 K, at no pressure. Most compositions were cooled more slowly, but those like this one then tend to crystallise. 2 more of this film's cells were dropped for beginning to crystallise. r²SCAN relaxed the cells to zero pressure, though a cube keeps a shear stress of about 1 GPa, and aged them: it put a vacancy (neutral, and +2) or a proton at each O, or a hydride beside each metal atom, relaxed, undid that and relaxed again, and kept any form that was over 0.04 eV lower with no O–O or metal–metal bond. A wider search can still find lower ones. A sputtered or ALD film isn't made so, and its structure may differ.", "known_errors": "Against PySCF's r²SCAN with all electrons in 11 small molecules, the gradients at In, Ga and Zn were on average 10 to 12% too small with the usual potentials, and 2 to 4% with semicore ones, which free the next s and p shells. With either they were about 4% too small at O, and 3% too large at H. In four cells of amorphous InGaZnO₄, semicore potentials raised In's by 10%, Ga's by 9% and Zn's by 4%. No value here is corrected for that. In five defects' cells with the usual potentials, a cutoff of 600 eV or four k-points moved an element's in r²SCAN by under 1% on average. No larger cell was tried, and no second code has repeated a film.", "lab_check": "Against seven measured couplings of Zn, Ga and O in crystalline oxides and hydroxides, r²SCAN's median miss was 20%, which misses our bar of 15%, LAK's 20% and HSE06's 18%. r²SCAN's were 20 to 26% too small at three Ga, 43% at the one Zn, and up to 17% too large at three O. With semicore potentials, which we tried afterwards, its median miss was 18%. We found none at In or H, or in a film.", "series": "Quadrupole couplings: pairs of H in oxygen vacancies in amorphous In–Zn oxide (In:Zn = 1:5)", "cell": {"name": "cell 3, site 128", "atoms_with_no_defect": "In12 Zn60 O78", "side_Å": 12.24, "film's_density_g/cm³": 5.92}, "charge": "+2", "hydrogen_is": "one H on metal and a hydroxyl", "metals_about_the_vacant_site_in_the_perfect_film": "In2Zn2", "atoms_within_4_Å_of_the_defect_or_described_below,_by_their_numbers_in_this_cell,_xyz_in_Å": "the vacant site: -0.17 0.00 -0.31; H 149: 0.00 0.00 0.00; H 150: -1.07 0.99 -2.36; O 100: -1.60 0.13 -2.18; O 105: -0.33 2.21 -2.78; Zn 48: 0.13 -1.33 1.04; Zn 31: 0.59 1.64 0.19; Zn 25: -0.99 -1.00 -3.63; In 11: -2.69 0.44 -0.51; Zn 56: -1.02 2.18 -4.63; O 112: 0.92 1.60 2.10; O 107: 2.05 1.56 -1.11; In 2: 2.18 -0.38 -1.88; O 137: -0.51 0.29 -5.06; Zn 46: -0.67 3.78 -1.78; O 99: -1.70 -1.66 1.73; O 86: -2.32 1.37 1.27; O 80: 0.70 -1.70 -2.63; O 145: 2.76 -1.36 -0.10; O 109: -2.87 2.90 -4.09; O 118: 0.30 -3.15 0.30; O 87: 1.35 -1.24 2.62; Zn 41: -0.28 -3.02 -1.58; In 3: 1.64 2.71 -3.16; O 139: -4.29 1.37 -1.51; Zn 19: -0.89 2.13 2.57; O 72: -0.09 3.51 0.09; Zn 44: 3.08 -0.59 1.73; Zn 40: -2.50 -0.11 2.61; Zn 47: -4.42 2.43 -3.12; Zn 27: 0.87 0.33 3.66; O 76: -2.28 -3.10 -1.21; O 89: 2.56 0.80 -3.71; Zn 54: 1.49 0.17 -5.23; Zn 22: 2.24 -3.24 0.24; Zn 14: -3.00 -2.69 0.55", "nuclei": [{"nucleus": "²H of atom 149", "is": "an H on metal", "neighbours_(and_how_many_O_each_metal_has)": "Zn at 1.69 Å (3 O), Zn at 1.76 Å (3 O); nearest O at 2.71 and 2.80 Å", "C_Q_MHz": {"r²SCAN": 0.054, "LAK": 0.055, "HSE06": 0.057}, "η": {"r²SCAN": 0.22, "LAK": 0.21, "HSE06": 0.22}}, {"nucleus": "²H of atom 150", "is": "a hydroxyl's H", "neighbours_(and_how_many_O_each_metal_has)": "nearest O at 1.025 and 1.49 Å; its O has Zn at 1.94 Å (4 O), In at 2.02 Å (4 O)", "C_Q_MHz": {"r²SCAN": 0.143, "LAK": 0.138, "HSE06": 0.142}, "η": {"r²SCAN": 0.2, "LAK": 0.22, "HSE06": 0.21}}, {"nucleus": "¹⁷O of atom 100", "is": "a hydroxyl's O", "neighbours_(and_how_many_O_each_metal_has)": "Zn at 1.94 Å (4 O), In at 2.02 Å (4 O); H at 1.025 Å", "from_the_defect_Å": 1.02, "in_the_perfect_film": "Zn at 1.94 Å (4 O), Zn at 2.02 Å (4 O), Zn at 2.10 Å (4 O), In at 2.11 Å (5 O)", "moved_from_there_Å": 0.89, "in_the_perfect_film_in_r²SCAN": {"C_Q_MHz": -2.19, "η": 0.96}, "C_Q_MHz": {"r²SCAN": 7.09, "LAK": 6.8, "HSE06": 7.27}, "η": {"r²SCAN": 0.27, "LAK": 0.26, "HSE06": 0.29}}, {"nucleus": "⁶⁷Zn of atom 48", "is": "the nearest metal to an H on metal", "neighbours": "O at 1.98, 1.98 and 2.00 Å; H at 1.69 Å; nearest metal Zn at 2.92 Å", "from_the_defect_Å": 1.69, "in_the_perfect_film": "O at 1.98, 1.98, 1.99 and 2.00 Å; nearest metal Zn at 2.94 Å", "moved_from_there_Å": 0.07, "in_the_perfect_film_in_r²SCAN": {"C_Q_MHz": 6.4, "η": 0.91}, "C_Q_MHz": {"r²SCAN": 6.3, "LAK": 6.6, "HSE06": 6.7}, "η": {"r²SCAN": 0.28, "LAK": 0.3, "HSE06": 0.31}}], "other_atoms_within_4_Å": {"columns": "the atom (and its neighbours), its distance from the defect in Å, C_Q in MHz in the perfect film in r²SCAN, the same here in r²SCAN, LAK and HSE06, and η here in r²SCAN", "rows": ["O 105 (InZn2) 1.49 2.55 1.84 1.70 1.95 0.29", "Zn 31 (3 O and 1 H, was 4 O) 1.76 19.8 22.1 22.5 22.3 0.51", "Zn 25 (4 O) 2.36 10.6 12.9 13.2 13.5 0.94", "In 11 (4 O, was 5 O) 2.52 350 260 -257 -275 1.00", "Zn 56 (5 O, was 4 O) 2.57 20.1 17.3 17.7 17.6 0.30", "O 112 (Zn4) 2.80 3.00 3.04 2.89 3.13 0.38", "O 107 (In2Zn2) 2.80 -2.13 2.78 2.60 2.86 0.71", "In 2 (5 O) 2.85 246 251 248 261 0.26", "O 137 (Zn4) 2.85 2.40 -2.50 2.44 -2.59 0.98", "Zn 46 (4 O) 2.88 -22.7 23.6 24.0 24.1 0.85", "O 99 (Zn4) 2.94 -2.16 -2.32 -2.30 -2.35 0.49", "O 86 (InZn3) 2.98 -2.52 -3.71 -3.50 -3.91 0.33", "O 80 (InZn3) 3.01 -2.67 -2.90 -2.74 -3.08 0.46", "O 145 (InZn3) 3.07 2.46 2.16 2.11 2.18 0.39", "O 109 (Zn4) 3.15 -1.64 2.25 2.10 2.32 0.92", "O 118 (Zn4) 3.18 1.57 -1.76 -1.71 -1.79 0.64", "O 87 (Zn4) 3.19 -0.88 -1.04 -1.08 -1.03 0.48", "Zn 41 (4 O) 3.28 16.0 14.7 15.0 15.0 0.38", "In 3 (6 O) 3.31 -257 -274 -273 -289 0.25", "O 139 (InZn3) 3.36 -2.15 -1.94 -1.72 -2.11 0.59", "Zn 19 (4 O) 3.45 -21.1 22.0 22.2 22.6 0.95", "O 72 (InZn3) 3.51 2.55 -2.46 2.43 -2.49 0.98", "Zn 44 (4 O) 3.58 30.4 30.3 31.1 30.6 0.52", "Zn 40 (4 O) 3.61 -10.6 -10.3 -10.6 -10.8 0.74", "Zn 47 (4 O) 3.73 22.0 37.2 38.0 37.7 0.41", "Zn 27 (4 O) 3.78 14.7 14.4 14.7 14.6 0.34", "O 76 (InZn3) 3.86 1.66 1.72 1.65 1.69 0.07", "O 89 (In3Zn) 3.87 1.79 -2.50 -2.41 -2.59 0.30", "Zn 54 (4 O) 3.93 10.6 -7.7 -7.8 -7.8 0.89", "Zn 22 (4 O) 3.94 23.7 23.2 23.8 23.5 0.08", "Zn 14 (4 O) 4.00 -17.2 -21.0 -21.4 -22.0 0.40"]}, "run_times": ["r²SCAN ground state, with core levels and field gradients, in VASP, 2 runs (150 to 151 atoms): 383 to 452 s each on 16 vCPUs (AMD EPYC).", "LAK ground state, with core levels and field gradients, in VASP (151 atoms): 453 s on 16 vCPUs (AMD EPYC).", "HSE06 ground state, with core levels and field gradients, in VASP (151 atoms): 1,461 s on 16 vCPUs (AMD EPYC)."]}